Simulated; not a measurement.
{"formula": "Cs2YHg3F12", "space_group": "R-3m", "property": "Bader charges", "method": {"name": "r²SCAN, with Bader's analysis of the density", "program": "our DFT code", "known_error": "In our tests on over 100 crystals, our DFT code's and VASP's mean charges of an element differed by 0.01 e in the median, and by about 0.3 e at most, in perchlorates, where our DFT code's match a calculation with all the electrons."}, "notes": ["Sites are numbered by element in the order of the structure's list, and are given only where an element's atoms differ by 0.05 e or more.", "A Bader charge is not an oxidation state: in a salt it's usually smaller, and in an alloy it also counts how the atoms share the space.", "Our own script averages the atoms' charges, and gives any maximum of the density on a bond between two like atoms of a non-metal or metalloid to those atoms.", "Electrons between the atoms, as in an electride, count as an atom's unless the density has a maximum there.", "The values leave out spin–orbit coupling."], "caution": "The crystal's structure or ground state is in some doubt; see the notes after the results.", "structure": {"cell": {"a": 8.117, "c": 20.818}, "sites": [["Cs", "6c", 0, 0, 0.3264], ["Y", "3a", 0, 0, 0], ["Hg", "9d", 0.5, 0, 0.5], ["F", "18h", 0.1225, 0.8775, 0.1966], ["F", "18h", 0.1297, 0.8703, 0.9432]], "relaxed_in": "r²SCAN", "starting_structure": "a calculated one from the Alexandria database"}, "values": {"mean_charges_e": {"Cs": 0.94, "Y": 2.38, "Hg": 1.45, "F": -0.72}, "charges_of_unlike_sites_e": {"F1": -0.65, "F2": -0.79}, "mean_basin_volumes_Å3": {"Cs": 39.7, "Y": 12.4, "Hg": 17.7, "F": 17.1}}, "ground_state": {"method": "r²SCAN", "program": "our DFT code", "energy_above_hull_meV_per_atom": 70, "magnetic_order": "none"}, "notes_on_the_results": {"notes": ["The basins leave out 12% of the cell, where the density is under 0.001 electrons per bohr³.", "The remaining notes are on the crystal's structure and ground state.", "The ground state's Fermi level lies about 0.4 eV below a gap of about 2.5 eV, with 1 hole between them for every 18 atoms.", "By the formula's charges, there are holes on its Hg or its anions, which r²SCAN may spread too far. So the real crystal may have moments or a gap, as most other salts with such holes do in our calculations."]}, "run_times": {"this_property": ["Our DFT code, r²SCAN single point with Bader charges (18 atoms, 6×6×6 k-mesh): 9 s on 16 vCPUs (Intel Xeon)."]}}